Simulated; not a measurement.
{"formula": "LaMgPt2P2", "space_group": "P-3m1", "property": "optical response and colour of a metal", "method": {"name": "r²SCAN", "program": "dft", "known_error": "In our tests on 21 metals, its reflectance near 633 nm missed the measured one by 4 percentage points in the median, but by 19 to 28 in copper, TiN and AuAl₂, and in an earlier test by 38 in VN."}, "notes": ["The spectrum is that of independent particles, without local fields or spin–orbit coupling. The free electrons' damping isn't calculated, but taken as 0.1 eV. The transitions between bands are smeared by 0.1 eV, and their lifetimes, which would smooth peaks and dips, are left out.", "A reflectance is a flat surface's at normal incidence, and the colour is that of its mirror reflection in daylight. They and ε are means over polarisations. The film is free-standing and has that mean ε, and the sunlight is AM1.5G. The sphere is far smaller than the wavelength, and a value for a range is a mean over photon energy. The dip is the lowest clear local minimum from 390 to 750 nm, and its place is only rough.", "r²SCAN misplaces the f levels of La, so the transitions from or to them are unreliable.", "The lowest plasmon is taken as the first energy at which ε₁ rises through zero with an ε₂ under 2, or under 5 if that zero is sharp. The strongest peak of energy loss can lie far higher. Over 8 eV ε₁ often grazes zero, so the plasmon can be many eV wide, and another zero could have counted. Its energy hasn't been tested against measurement."], "structure": {"cell": {"a": 4.095, "c": 7.788}, "sites": [["La", "1a", 0, 0, 0], ["Mg", "1b", 0, 0, 0.5], ["Pt", "2d", "1/3", "2/3", 0.2873], ["P", "2d", "1/3", "2/3", 0.7421]], "relaxed_in": "r²SCAN", "starting_structure": "a calculated one from the Alexandria database"}, "values": {"unscreened_plasma_energy_of_free_electrons_eV": 4.26, "least_unscreened_plasma_energy_over_polarisations_eV": 1.65, "polarisation_of_plasmon_and_onset": "across c", "lowest_plasmon_eV": 16.07, "interband_onset_eV": null, "reflectance_percent": {"450 nm": 37, "550 nm": 37, "633 nm": 40, "650 nm": 41}, "permittivity_at_633_nm": {"ε1": 1.8, "ε2": 11}, "dip_in_reflectance": {"wavelength_nm": 480, "reflectance_percent": 36}, "interband_ε2": {"0.5 eV": 24, "0.75 eV": 29, "1 eV": 28, "1.25 eV": 17, "1.5 eV": 12, "2 eV": 10, "3 eV": 10, "5 eV": 7.7}, "colour_CIELAB": {"L*": 68, "a*": 2, "b*": 2, "C*": 2}, "sunlight_absorbed_by_an_opaque_piece_percent": 50, "daylight_through_a_10_nm_film_percent": 40, "width_of_hyperbolic_range_eV": 0.0, "absorption_of_a_small_sphere_in_water_um2_per_um3": {"400 to 700 nm": 17, "700 to 1350 nm": 8.9}, "mean_interband_ε2_from_800_to_2500_nm": 22}, "ground_state": {"method": "r²SCAN", "program": "dft", "energy_above_hull_meV_per_atom": 45, "magnetic_order": "none"}, "notes_on_the_results": {"notes": ["The free electrons' plasma energy is 4.26 eV (5.1 across c and 1.7 along c). The plasmon is given for light polarised across c, where the crystal conducts best. That polarisation's ε₁ first rises through zero at 1.79 eV, but with an ε₂ of 12 that is too damped to count as a plasmon. The lowest zero that is sharp, or has little loss, is the plasmon at 16.07 eV.", "Up to 8 eV, the mean ε₂ of the transitions between bands has a local peak of 32 at 0.9 eV. For light polarised across c, the ε₂ of the transitions between bands is already over 1 at 0.3 eV, the lowest energy that is looked at, so no onset is given. A clear window, in which it stays under 1 just above the plasmon, is looked for only where the plasmon lies under 5 eV.", "At 633 nm, depending on the polarisation, it reflects 42% across c and 35% along c, a contrast of 7 points.", "The absorption of a small sphere of it in water has no strong, clear peak between 0.5 and 5 eV, but rises to 50 μm² per μm³ by 5 eV. The sphere's plasmon needs ε₁ near −3.5 and a small ε₂.", "From 0.3 eV, the lowest energy that is looked at, to 1.03 eV, ε₁ is negative for one polarisation and positive for another, and that is the widest of several such stretches. But to count as hyperbolic it has to be larger in size than ε₂ in both, and no such range is 0.05 eV wide. Within that stretch it comes nearest at 0.76 eV, where ε is −16 + 35i across c and 11 + 32i along c."]}, "run_times": {"this_property": ["r²SCAN single point with independent-particle optics (6 atoms, 576 k-points, 91 bands, k·p interpolation between the k-points): 67 s on 4 vCPUs (AMD EPYC)."]}}